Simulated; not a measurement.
{"formula": "La2O2Te", "space_group": "I4/mmm", "property": "pair of antisites", "of": {"defect": "La and Te on each other's sites", "charge": 0}, "method": {"name": "r²SCAN supercell, relaxed in a fixed cell", "program": "dft", "known_error": "It wasn't checked against measurement; in our tests larger cells changed it by up to 0.52 eV, and may change it by more where the two atoms aren't neighbours or leave their sites."}, "notes": ["Two nearby atoms of unlike elements, from among La and Te, were exchanged in a supercell of 60 atoms that repeats every 11.7 Å, and all atoms were relaxed in the fixed cell.", "Only the neutral defect was calculated, though in a crystal with a gap a charged one may cost less.", "The values leave out spin–orbit coupling.", "The remaining notes are on the crystal's structure and ground state.", "The gap in r²SCAN is typically 20 to 30% too narrow, by our tests.", "With spin–orbit coupling a gap in r²SCAN is usually too narrow, so it needn't be nearer the real one than the gap without."], "values": {"energy_to_exchange_two_nearby_atoms_eV": 12.94}, "structure": {"cell": {"a": 4.131, "c": 13.159}, "sites": [["La", "4e", 0, 0, 0.3409], ["O", "4d", 0, 0.5, 0.25], ["Te", "2a", 0, 0, 0]], "relaxed_in": "r²SCAN", "starting_structure": "a measured one from the Crystallography Open Database"}, "ground_state": {"method": "r²SCAN", "program": "dft", "energy_above_hull_meV_per_atom": 0, "magnetic_order": "none"}, "notes_on_the_results": {"notes": ["The cheapest pair that stays exchanged is La–Te (4.49 Å), whose exchange takes 12.94 eV.", "The mean distance to the atoms that were nearest to each site goes from 2.39 to 2.20 Å with Te on La's site (4 O) and from 3.74 to 3.88 Å with La on Te's site (8 La and 8 O, which end at 3.68 to 4.18 Å). Those atoms are each site's nearest before the swap, and needn't be so afterwards. The distances that shorten by 0.4 Å or more, to under 3.6 Å, are 4 La–Te from 3.78 to 3.36 Å and 1 La–Te from 4.49 to 3.52 Å. One Te atom moves by 0.9 Å.", "The exchanged atoms' moments: La +1.2 μB, against +0.0 on its own site. Each is counted in a sphere whose size follows the atom's shortest bond, so part of a change can come from that. It has a moment of 4.00 μB. The crystal's gap in r²SCAN is 2.46 eV, and the swap leaves 4.0 electrons in it, about 1.3 eV above the valence band. Its empty levels lie down to about 0.2 eV under the conduction band.", "A learned potential (PET-OMat) gave DFT its first guess. It also pushed the atoms around this pair to look for other minima, and the lowest that it reached in that way went back in DFT. La–Te (3.59 Å) doesn't count, since on relaxing one of the two atoms goes back to its own site. But the exchange of La–Te (3.59 Å) then leaves another defect, with an atom of La 2.3 Å from the nearest La site. That takes only about 9.3 eV, on the relaxation's k-points and with no further check, so the crystal may disorder more easily than its swap suggests."]}, "run_times": {"this_property": ["The learned potential PET-OMat, relaxations of a supercell with an antisite pair, 2 runs (60 atoms, 1 defect position): 21 to 30 s each on 16 vCPUs (AMD EPYC).", "r²SCAN relaxation in a fixed cell, 5 runs (60 atoms, 8 k-points): from 38 s (6 steps) to 7.5 min (30 steps) on 16 vCPUs (Intel Xeon), summing to 13 min.", "r²SCAN single point, 6 runs (60 atoms, spin-polarised): from 35 s to 2.3 min (both of those: 8 k-points) on 16 vCPUs (Intel Xeon), summing to 7.5 min.", "r²SCAN single point, 2 runs (5 atoms): 3 s (96 k-points) and 4 s (192 k-points) on 4 vCPUs.", "Together these used 5.7 vCPU-hours.", "Its runs, timed or not, include those on the perfect crystal."]}}